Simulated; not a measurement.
{"formula": "Ba3PuO6", "space_group": "P2_1/c", "property": "relaxed structure and formation energy", "method": {"name": "r²SCAN+U (U = 1 eV on Pu)", "program": "dft", "known_error": "On 18 oxides and halides of Np and Pu in our tests, each left out of the fit of its elements' energies, it missed measured formation enthalpies by 0.04 eV per atom on average, but, partly against estimated enthalpies, it put some halides 0.05 to 0.27 too low."}, "notes": ["A learned potential took the relaxation's first steps, and DFT finished it. No distortion of lower symmetry was looked for, except any that an order of spins or orbitals brings, so the crystal may be unstable against one.", "The values with spin–orbit coupling rest on a further run, with no atom moved and the spins started along c. All the others leave it out.", "The hull is built from a list of measured and predicted phases of these elements, in the same method. Most of those were relaxed by a learned potential and then loosely by DFT, which in a few left the potential's cell as it was.", "The energies of the metals with a U, and of O₂, F₂ and Cl₂, each have a shift that is fitted to measured formation enthalpies.", "The density takes Pu's mass number as 244.", "A label such as Ba1 counts that element's sites, in the structure's order.", "The formation energy is relative to bcc Ba, Pu's fitted energy and O₂'s fitted energy.", "The moments on plutonium are the spins alone, without the orbital moment, which opposes the spin and is usually as large or larger. The real moments on plutonium, and their order, may be quite different, or they may vanish.", "Plutonium has no stable isotope, so this crystal is radioactive.", "Its gap is called direct or indirect in the zone of the magnetic cell, which is twice as large as the crystal's primitive cell and folds its bands.", "The formation energy isn't corrected for spin–orbit coupling.", "In our tests on NpO₂ and PuO₂, the gap in r²SCAN+U was 0.9 to 1.4 eV too narrow (against the measured gaps in McCleskey et al., J. Appl. Phys. 113, 013515, 2013).", "With spin–orbit coupling a gap in r²SCAN+U is usually too narrow, so it needn't be nearer the real one than the gap without.", "r²SCAN+U can choose the wrong magnetic order, or give one to a crystal that really has none."], "caution": "Some of these results are doubtful; see the notes after them.", "structure": {"cell": {"a": 6.288, "b": 6.475, "c": 10.923, "beta": 124.79}, "sites": [["Ba", "2a", 0, 0, 0], ["Ba", "4e", 0.256, 0.0418, 0.7464], ["Pu", "2d", 0.5, 0, 0.5], ["O", "4e", 0.1788, 0.053, 0.2822], ["O", "4e", 0.2736, 0.672, 0.0408], ["O", "4e", 0.395, 0.239, 0.0677]], "relaxed_in": "r²SCAN+U (U = 1 eV on Pu)", "before_relaxation": {"source": "a guess, made by putting other elements into another crystal's structure, and relaxing or resizing it with learned potentials", "space_group": "P2_1/c", "cell": {"a": 6.283, "b": 6.437, "c": 10.896, "beta": 124.62}, "sites": [["Ba", "2a", 0, 0, 0], ["Ba", "4e", 0.2609, 0.0402, 0.7475], ["Pu", "2d", 0.5, 0, 0.5], ["O", "4e", 0.1814, 0.0487, 0.2845], ["O", "4e", 0.2869, 0.6806, 0.0465], ["O", "4e", 0.3916, 0.2429, 0.0682]]}}, "values": {"formation_energy_eV_per_atom": -3.025, "energy_above_hull_meV_per_atom": 0, "band_gap_eV": 1.48, "gap_is_direct": true, "least_direct_gap_eV": 1.48, "density_g_per_cm3": 6.84, "volume_Å3_per_atom": 18.26, "magnetic_order": "antiferromagnetic", "kind_of_order_is_decided_in_this_method": true, "net_moment_μB_per_formula_unit": 0.0, "band_gap_with_spin_orbit_eV": 1.35, "dimensions_of_bonding": 3, "is_polar": false, "nearest_neighbours_Å": {"Pu–O": 2.05, "Ba–O": 2.61}, "neighbours": {"Ba1": "6 O (2 at 2.61, 2 at 2.63 and 2 at 2.65 Å) [BaO₆ octahedron, angles 84 to 96°]", "Ba2": "8 O at 2.64 to 3.35 Å [1 more O at 3.79 Å]", "Pu": "6 O (2 at 2.05, 2 at 2.09 and 2 at 2.10 Å) [PuO₆ octahedron]", "O1": "1 Pu at 2.09 Å and 3 Ba (1 at 2.63, 1 at 2.64 and 1 at 2.74 Å)", "O2": "1 Pu at 2.05 Å and 4 Ba (1 at 2.61, 1 at 2.69 and 2 at 3.12 Å)", "O3": "1 Pu at 2.10 Å and 4 Ba (3 at 2.65 to 2.92 and 1 at 3.35 Å)"}, "shortest_distances_of_other_pairs_Å": {"Ba–Ba": 3.7, "Ba–Pu": 3.74}, "lowest_mixture_of_other_formulas": [{"formula": "Ba2PuO5", "space_group": "C2/c", "share_of_atoms": 0.8, "formation_energy_eV_per_atom": -3.037, "structure_is_from": "Alexandria"}, {"formula": "BaO", "space_group": "Fm-3m", "share_of_atoms": 0.2, "formation_energy_eV_per_atom": -2.833, "structure_is_from": "the Materials Project"}], "energy_above_that_mixture_meV_per_atom": -29}, "measured": ["Measured on Ba3PuO6 (phase not stated): formation enthalpy -2997 kJ/mol, or -3.1062 eV/atom (single crystal, 298.15 K).", "Measured on Ba3PuO6 (phase not stated): formation enthalpy -2997 kJ/mol (single crystal, 298.15 K)."], "notes_on_the_results": {"notes": ["Through its 6 O, Ba1 shares faces with 2 Ba, edges with 4 Ba, and corners with 2 Ba (Ba–O–Ba 103°) and 6 Pu. Through its 8 O, Ba2 shares faces with 1 Ba and 1 Pu, edges with 6 Ba and 2 Pu, and corners with 7 Ba and 1 Pu. Through its 6 O, Pu shares faces with 2 Ba, edges with 4 Ba, and corners with 8 Ba.", "Another structure of this formula, one from the Materials Project in space group R-3m, lies 77 meV per atom above the crystal.", "The relaxed crystal is itself among the listed phases, one built by analogy with a form of Ba₂SrUO₆.", "Occupations of the f shells' natural orbitals, out of 1 for each spin, with U = 1 eV on Pu: Pu, majority 0.99, 0.98, 0.50, 0.46, 0.34, 0.19 × 2 and minority 0.27, 0.26 × 2, 0.14 × 2, 0.09, 0.00. These 5f orbitals are found without spin–orbit coupling, which would mix them, so the real states are combinations of them.", "The electrons with a U may settle in several states, and this is the lowest that a search found in this cell.", "Its band edges weren't searched for again with spin–orbit coupling, so its gap with that may be too wide."]}, "run_times": {"relaxation_and_ground_state": ["The learned potential PET-OMat, first guess at the structure, which DFT may not use (20 atoms): 8 s on 4 vCPUs (AMD EPYC).", "r²SCAN+U single point, 7 runs (20 atoms, 24 k-points): from 16 s (light settings) to 56 s (spin-polarised) on 4 vCPUs, summing to 3.2 min.", "r²SCAN+U single point, 13 runs (spin-polarised): from 18 s (40 atoms, 12 k-points, light settings) to 3.1 min (40 atoms, 54 k-points) on 16 vCPUs, summing to 12 min.", "r²SCAN+U search for the lowest filling of the orbitals (20 atoms, 8 k-points, spin-polarised, light settings): 30 s on 4 vCPUs (AMD EPYC).", "r²SCAN+U search for the lowest filling of the orbitals (40 atoms, 9 k-points, spin-polarised, light settings): 30 s on 16 vCPUs (Intel Xeon).", "r²SCAN+U relaxation (20 atoms, 24 k-points, spin-polarised, 8 steps): 2.9 min on 16 vCPUs (Intel Xeon).", "r²SCAN+U single point with band energies, 3 runs (40 atoms, spin-polarised): from 89 s (12 k-points, bands at 12 k-points) to 4.1 min (54 k-points, bands at 47 k-points) on 16 vCPUs (Intel Xeon), summing to 8.1 min.", "r²SCAN+U+SOC single point with band energies (40 atoms, 12 k-points, bands at 12 k-points): 10 min on 16 vCPUs (Intel Xeon).", "Together these used 9.2 vCPU-hours."]}}